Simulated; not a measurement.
{"formula": "KLaS2", "space_group": "R-3m", "property": "point defect", "of": {"defect": "La vacancy"}, "method": {"name": "r²SCAN+rVV10 supercell at one k-point, searched from several starting structures in PBEsol, corrected for its size, and set against HSE06's band edges", "program": "VASP 6.6.1, with our DFT code for the band edges and the permittivity, and pydefect 0.10.1 for the correction", "known_error": "This sort of defect wasn't checked systematically, but donors' levels deeper than 0.1 eV were 0.4 eV from measured ones on average, and anion vacancies' 0.6 eV, and localised holes were up to 0.8 eV too deep; formation energies were 0.5 eV off for Schottky and Frenkel pairs, nearly all in halides, and a like calculation of neutral oxygen vacancies was 0.8 eV off."}, "notes": ["Charges from +3 to −3 were calculated, in a supercell of 48 atoms whose images lie 11.5 Å apart. There, at one mean-value k-point, away from Γ, VASP relaxed 43 defect structures with PBEsol, and then, with r²SCAN+rVV10, the best at each charge that the defect held. A relaxation stops, often at its first step in the second functional, once it is predicted to gain under 4 meV more in the first or 8 meV in the second, and that gain is counted. One that runs out of steps may have up to 50 meV left. The size correction (after Kumagai and Oba) uses a static permittivity of 7.2 to 13.9 by axis.", "The remaining notes are on the crystal's structure and ground state.", "The gap in r²SCAN+rVV10 is typically 20 to 30% too narrow, by our tests."], "caution": "Some of these results are doubtful; see the notes after them.", "structure": {"cell": {"a": 4.273, "c": 21.747}, "sites": [["K", "3a", 0, 0, 0], ["La", "3b", 0, 0, 0.5], ["S", "6c", 0, 0, 0.2374]], "relaxed_in": "r²SCAN+rVV10", "starting_structure": "a measured one from the Crystallography Open Database"}, "values": {"host_band_gap_eV": 3.49, "stable_charges": [3, 1, -2, -3], "further_charges_may_be_stable": true, "transition_levels": [{"charges": "+3/+1", "above_valence_band_eV": 0.69, "below_conduction_band_eV": 2.8}, {"charges": "+1/-2", "above_valence_band_eV": 1.38, "below_conduction_band_eV": 2.11}, {"charges": "-2/-3", "above_valence_band_eV": 1.72, "below_conduction_band_eV": 1.77, "kind": "hole localised at the defect"}], "formation_energy_with_fermi_level_at_valence_band_top_eV": {"+3": 0.63, "+2": 1.41, "+1": 2.0, "0": 3.64, "-1": 4.8, "-2": 6.13, "-3": 7.85}, "formation_energy_with_fermi_level_in_mid_gap_eV": 2.62, "growth_for_these_energies": {"favours_the_defect": "most", "chemical_potentials_from_elements_at_0_K_eV": {"La": -6.33}, "in_equilibrium_with": ["solid K₂S₃ from the Materials Project", "solid LaS₂ from the Materials Project"]}, "opposite_growth": {"chemical_potentials_from_elements_at_0_K_eV": {"La": -1.04}, "in_equilibrium_with": ["elemental K", "solid LaS from the Materials Project"], "adds_to_formation_energy_eV": 5.29}, "unpaired_electrons": {"+3": 0, "+1": 0, "-2": 1, "-3": 0}, "capture_of_a_carrier": {"charge_before": -2, "captures": "electron", "zero_phonon_line_eV": 1.77, "relaxation_energy_eV": 0.63, "mean_phonon_energy_meV": 23, "huang_rhys_factor": 27.7, "classical_barrier_to_nonradiative_capture_eV": 0.52, "emission_peak_if_radiative_eV": 1.14, "emission_width_at_300_K_eV": 0.44}}, "ground_state": {"method": "r²SCAN+rVV10", "program": "our DFT code", "energy_above_hull_meV_per_atom": 0, "magnetic_order": "none"}, "notes_on_the_results": {"notes": ["Aligned by the mean electrostatic potential, HSE06's valence-band top lies 0.34 eV below r²SCAN+rVV10's, and its conduction-band bottom 0.20 eV above r²SCAN+rVV10's, whose gap is 2.95 eV with the supercell's settings. Unless it is said below, a deep level stays put while those edges move, so its depth changes by that edge's shift.", "The level (+3/+1) takes more than one electron at once (negative U), and there the charge +2 lies 0.10 eV higher. The level (+1/−2) takes more than one electron at once (negative U), and there the charge 0 lies 0.27 eV higher and −1 lies 0.04 eV higher. At the level (−2/−3) the hole is localised on a single S (one with 3 K and 2 La neighbours). Its energy is taken from the orbital that it empties, in the distorted cell with that orbital filled, since r²SCAN would spread it out, and moves with the valence-band top from r²SCAN to HSE06.", "At a charge of −3, its 6 nearest S (at first 2.91 Å away) move about 0.25 Å outwards. At a charge of +1, one S atom nearby moves 2.3 Å towards the site, and then has 2 S at 2.11 Å. At a charge of +3, one S atom nearby moves 3.3 Å, into the empty site, and then has 3 S at 2.09 to 2.15 Å. At a charge of −2 the defect has the localised hole. 73% of its orbital is on one S. The S's 2 bonds to La, of 2.81 Å, lengthen by 0.20 Å, and its 3 bonds to K, of 3.06 to 3.20 Å, lengthen by between 0.05 and 0.08 Å.", "At a charge of −1 it or the atoms near it can rearrange, but the best such structure that was found misses being stable by 0.04 eV where it comes nearest: one S atom nearby moves 1.0 Å towards the site, and then has 1 S at 2.13 Å, while one other S atom moves 0.9 Å towards the site.", "At a charge of −2 the defect can capture an electron from the conduction-band bottom, which frees 1.77 eV. The atoms then move, by 3.2 amu^½ Å in mass-weighted distance, and give 0.63 eV to phonons, so the emission peaks at 1.14 eV. Of that relaxation, 0.24 eV is the correction for the cell's size, mostly for the ions' polarisation beyond it. The motion and its forces are only those within the cell. By the forces that set off that motion, the phonons' mean energy is 23 meV, and so the Huang–Rhys factor is 28. That makes the band 0.28 eV wide at half its height in the cold, and 0.44 eV at 300 K. The two states' parabolas cross 0.52 eV up, which is the classical barrier to capture without light. Any error in HSE06's gap passes into these energies. Stiff modes rule the phonons' mean energy, so the Huang–Rhys factor is a lower bound. In our tests in GaN, this method's emission peaks were 0.15 to 0.9 eV too low.", "At a charge of −1 or above, the vacancy's holes can bond the anions around it in many ways. So further starting structures brought those anions together, or moved one towards the empty site. The most promising new structures, if any, were also relaxed in r²SCAN+rVV10, and count where it finds them clearly lower. A still lower one isn't ruled out. Much of the conduction-band bottom lies on La, whose 4f levels r²SCAN+rVV10 misplaces, so the defect's levels are less sure than usual.", "With the Fermi level at the conduction-band bottom, K on La's site and a distant vacancy of K together cost 1.0 eV less, so there this vacancy may turn into such a pair. By this method a hole also traps itself in the perfect crystal, by 0.17 eV, so no more than the rest of its depth binds it to the defect.", "With the Fermi level less than 0.87 eV below the conduction-band bottom its energy is below zero, so it would form until it had pushed the Fermi level back.", "The size correction reaches 2.2 eV, so the energy at a charge of −3 is less sure. At a charge of +3 it has in effect become S on La's site beside a vacancy of S. No barrier to that change was calculated, so a plain vacancy may persist, with other levels. Only the nearest neighbours are listed, so longer bonds may be left out. HSE06 often makes so wide a gap too narrow, by a few tenths of an eV or, in the widest, by over 2 eV, so levels may lie further from one edge or both than is given, and one just inside the true gap may be missed. The edges' error also passes into the formation energies of charged states, and of those with a shallow or localised carrier."]}, "run_times": {"this_property": ["Our DFT code, r²SCAN single point, 2 runs (4 atoms): 4 s (108 k-points) and 5 s (392 k-points) on 4 vCPUs (AMD EPYC).", "Our DFT code, r²SCAN single point with band energies, 2 runs (4 atoms, 108 k-points): 5 s (bands at 68 k-points) and 6 s (bands at 8 k-points) on 4 vCPUs (AMD EPYC).", "Our DFT code, HSE06 single point with band energies (4 atoms, 108 k-points, bands at 1 k-point): 20 s on 16 vCPUs (Intel Xeon).", "Our DFT code, r²SCAN single point with band energies (4 atoms, 196 k-points, bands at 4 k-points): 5 s on 4 vCPUs (Intel Xeon).", "Our DFT code, r²SCAN DFPT Γ-point phonons, permittivity and Born charges with their ground state (4 atoms, 108 k-points, further k-points of its own for the field's response): 33 s on 4 vCPUs (Intel Xeon).", "pydefect, finite-size charge corrections, 53 runs: 2 to 7 s each on 4 vCPUs, summing to 2.0 min.", "Its runs, timed or not, include those on the perfect crystal, and any on an element, but not those behind its hull of competing phases."]}}